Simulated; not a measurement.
{"formula": "HfTiNi2Cu2Al2", "space_group": "P-4m2", "property": "optical response and colour of a metal", "method": {"name": "r²SCAN", "program": "dft", "known_error": "In our tests on 21 metals, its reflectance near 633 nm missed the measured one by 4 percentage points in the median, but by 19 to 28 in copper, TiN and AuAl₂, and in an earlier test by 38 in VN."}, "notes": ["The spectrum is that of independent particles, without local fields or spin–orbit coupling. The free electrons' damping isn't calculated, but taken as 0.1 eV. The transitions between bands are smeared by 0.1 eV, and their lifetimes, which would smooth peaks and dips, are left out.", "A reflectance is a flat surface's at normal incidence, and the colour is that of its mirror reflection in daylight. They and ε are means over polarisations. The film is free-standing and has that mean ε, and the sunlight is AM1.5G. The sphere is far smaller than the wavelength, and a value for a range is a mean over photon energy. The dip is the lowest clear local minimum from 390 to 750 nm, and its place is only rough.", "r²SCAN puts the filled d bands of Cu too high, so any transitions from them begin too low, in a true metal by some tenths of an eV.", "The lowest plasmon is taken as the first energy at which ε₁ rises through zero with an ε₂ under 2, or under 5 if that zero is sharp. The strongest peak of energy loss can lie far higher. Over 8 eV ε₁ often grazes zero, so the plasmon can be many eV wide, and another zero could have counted. Its energy hasn't been tested against measurement."], "structure": {"cell": {"a": 4.239, "c": 6.028}, "sites": [["Hf", "1a", 0, 0, 0], ["Ti", "1c", 0.5, 0.5, 0.5], ["Ni", "2g", 0, 0.5, 0.2627], ["Cu", "2g", 0, 0.5, 0.7347], ["Al", "1b", 0.5, 0.5, 0], ["Al", "1d", 0, 0, 0.5]], "relaxed_in": "r²SCAN", "starting_structure": "a calculated one from the Open Quantum Materials Database"}, "values": {"unscreened_plasma_energy_of_free_electrons_eV": 3.5, "least_unscreened_plasma_energy_over_polarisations_eV": 3.44, "polarisation_of_plasmon_and_onset": "none, as they are those of the mean ε", "lowest_plasmon_eV": 16.0, "interband_onset_eV": null, "reflectance_percent": {"450 nm": 44, "550 nm": 43, "633 nm": 40, "650 nm": 41}, "permittivity_at_633_nm": {"ε1": 4.0, "ε2": 12}, "dip_in_reflectance": {"wavelength_nm": 620, "reflectance_percent": 40}, "interband_ε2": {"0.5 eV": 13, "0.75 eV": 44, "1 eV": 45, "1.25 eV": 32, "1.5 eV": 22, "2 eV": 12, "3 eV": 14, "5 eV": 11}, "colour_CIELAB": {"L*": 71, "a*": -1, "b*": -2, "C*": 2}, "sunlight_absorbed_by_an_opaque_piece_percent": 48, "daylight_through_a_10_nm_film_percent": 32, "width_of_hyperbolic_range_eV": 0.0, "absorption_of_a_small_sphere_in_water_um2_per_um3": {"400 to 700 nm": 14, "700 to 1350 nm": 6.1}, "mean_interband_ε2_from_800_to_2500_nm": 35}, "ground_state": {"method": "r²SCAN", "program": "dft", "energy_above_hull_meV_per_atom": 9, "magnetic_order": "none"}, "notes_on_the_results": {"notes": ["The free electrons' plasma energy is 3.50 eV (3.5 across c and 3.4 along c). The mean ε₁ first rises through zero at 0.48 eV, but with an ε₂ of 21 that is too damped to count as a plasmon. The lowest zero that is sharp, or has little loss, is the plasmon at 16.00 eV.", "Up to 8 eV, the mean ε₂ of the transitions between bands has local peaks of 50 at 0.9 eV and 17 at 3.9 eV. It is already over 1 at 0.3 eV, the lowest energy that is looked at, so no onset is given. A clear window, in which it stays under 1 just above the plasmon, is looked for only where the plasmon lies under 5 eV.", "At 633 nm, depending on the polarisation, it reflects 41% across c and 39% along c, a contrast of 2 points.", "Between 0.5 and 5 eV, a small sphere of it in water absorbs with its most prominent peak at 1.84 eV, where its cross-section for each volume is 14 μm² per μm³ and ε is 1.3 + 12i for the polarisation that absorbs most. By 5 eV that cross-section has risen further, to 50. The sphere's plasmon needs ε₁ near −3.5 and a small ε₂.", "From 3.93 eV to 4.34 eV, ε₁ is negative for one polarisation and positive for another. But to count as hyperbolic it has to be larger in size than ε₂ in both, and no such range is 0.05 eV wide. Within that stretch it comes nearest at 4.16 eV, where ε is 1.3 + 16i across c and −1.0 + 14i along c."]}, "run_times": {"this_property": ["r²SCAN single point with independent-particle optics (8 atoms, 500 k-points, 116 bands, k·p interpolation between the k-points): 91 s on 4 vCPUs (AMD EPYC)."]}}